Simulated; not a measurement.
{"material": "MnZn on α-Ga₂O₃(0001)", "family": "contacts to zinc oxide and gallium oxide", "design": {"semiconductor": "alpha-Ga2O3", "face": "(0001)", "contact": "MnZn"}, "method": "Our DFT code. The contact is strained by up to 7% to fit the semiconductor's face, in up to eight orientations. For each, the learned potential PET-MAD searches where the two crystals end and how their outer atoms lie. Cells are ranked by its interface energy plus its energy for straining 1 nm of the contact. The lowest four, of those within 0.4 J/m² of the lowest, are relaxed in r²SCAN with PAW at 480 eV. Each alternates semiconductor and contact, with no vacuum and two interfaces, which are searched separately. Unless the face is polar, its barrier is the mean of the two. The electrostatic potential in the semiconductor's middle places the bulk's HSE06 band edges against r²SCAN's Fermi level, and the result is the mean over the cells. A cell's k-mesh is shifted to leave out the zone's centre and its other high-symmetry points, so that r²SCAN's narrow gap holds the Fermi level back less. VASP supplied the edges' small steps from the k-mesh to the true extrema, and the valence edge's rise by spin–orbit coupling.", "check_against_measurements": {"summary": "This method failed its comparison with measurements on such contacts. Against published electron barriers of 28 contacts on ZnO and β-Ga₂O₃, it was 0.57 eV off (root mean square), and 0.28 eV too low on average. The difference between two contacts was 0.75 eV off, which is worse than the 0.25 eV of predicting none, as it makes barriers vary with the metal far more than measured ones do. Compounds and interface energies are unchecked. That comparison came before the search was made to favour stoichiometric faces, and a rerun of most of its cases was still worse than predicting none. The calculated gaps of ZnO and β-Ga₂O₃ are only 2.50 and 4.19 eV, against a measured 3.35 (as quoted in Allen's thesis, University of Canterbury, 2008) and 4.88 (as quoted by Mock et al., Physical Review B 96, 245205, 2017), so hole barriers are probably too low. So these values are this method's, and aren't known to be a real contact's.", "properties": {}}, "no_result": "1 of its 1 cells gave no result, as their electrons didn't reach self-consistency, their distances or energies were impossible, or their runs were lost.", "run_times": ["structure search with the learned potential PET-MAD (199 atoms): 905 s on 16 vCPUs (AMD EPYC)."]}